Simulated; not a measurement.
{"formula": "Cs3V2Cl9", "space_group": "P6_3/mmc", "property": "phonon spectrum", "method": {"name": "harmonic phonons by finite displacements in r²SCAN+U+rVV10", "program": "The DFT code for the forces and phonopy 4.13 for the interpolation, with our own scripts for the force constants and sums", "known_error": "In our tests of r²SCAN on magnetic insulators, mostly with a U, the highest optical frequency at Γ, without any longitudinal shift, was typically 1% from the measured one and at worst 35% (17 crystals), and the entropy, which lacks the spins' part, up to 22% too low (4)."}, "notes": ["The force constants are from frozen waves at 4 distinct wavevectors, on a superlattice that is at least 14 Å across.", "The LO–TO splitting is from Born charges and ε∞ found by perturbation theory with PBEsol+U, on the crystal as relaxed in PBEsol+U, with a U of 2.4 eV on V, so the longitudinal modes and the highest frequency are less sure than the rest.", "The optical frequencies at Γ are without the shift of the longitudinal modes.", "The sums over the modes are given whether or not the crystal survives to each temperature, and leave out anharmonicity, thermal expansion and the spins' part.", "An instability between the calculated wavevectors could be missed, as could a weak one to a uniform strain.", "The Debye temperature is that of a Debye spectrum with the same mean frequency, and can lie far from the usual one, which rests on the sound waves.", "The dispersion's lines are in the reciprocal axes of the conventional cell, and run from Γ up to the wave that doubles the primitive cell. A point with * is interpolated, which is least sure for the lowest branches, and can make a real mode imaginary. At ζ = 0 the longitudinal modes have their shift for that direction.", "The remaining notes are on the crystal's structure and ground state.", "In our tests on five chlorides and bromides, the gap in r²SCAN with a U was up to 1.5 eV too narrow.", "r²SCAN+U+rVV10 can choose the wrong magnetic order, or give one to a crystal that really has none."], "caution": "Some of these results are doubtful; see the notes after them.", "structure": {"cell": {"a": 7.19, "c": 17.747}, "sites": [["Cs", "2b", 0, 0, 0.25], ["Cs", "4f", "1/3", "2/3", 0.0799], ["V", "4f", "1/3", "2/3", 0.6569], ["Cl", "6h", 0.5152, 0.0304, 0.25], ["Cl", "12k", 0.1748, 0.3496, 0.5899]], "relaxed_in": "r²SCAN+U+rVV10 (U = 1 eV on V)", "starting_structure": "a calculated one from the Materials Project"}, "values": {"has_imaginary_modes": false, "highest_frequency_cm-1": 372, "optical_frequencies_at_gamma_cm-1": [23, 23, 29, 29, 42, 44, 44, 54, 54, 54, 56, 56, 56, 59, 59, 72, 72, 72, 74, 76, 77, 77, 77, 77, 79, 79, 80, 94, 94, 97, 97, 101, 105, 118, 118, 120, 120, 134, 135, 140, 141, 141, 141, 144, 144, 158, 158, 158, 158, 173, 176, 184, 184, 185, 185, 189, 189, 189, 189, 199, 199, 209, 209, 210, 210, 243, 261, 269, 269, 322, 322, 327, 329, 329, 334, 334, 341, 341, 353, 363, 364], "highest_longitudinal_frequency_at_gamma_cm-1": 371, "frequencies_at_zone_boundary_cm-1": {"A": [13, 13, 13, 13, 28, 28, 38, 38, 38, 38, 54, 54, 56, 56, 56, 56, 60, 60, 74, 74, 74, 74, 77, 77, 77, 77, 78, 78, 80, 80, 96, 96, 96, 96, 103, 103, 119, 119, 119, 119, 134, 134, 141, 141, 142, 142, 142, 142, 158, 158, 158, 158, 176, 176, 184, 184, 184, 184, 189, 189, 189, 189, 199, 199, 210, 210, 210, 210, 261, 261, 269, 269, 325, 325, 325, 325, 338, 338, 338, 338, 353, 353, 364, 364], "M": [33, 34, 38, 41, 42, 45, 49, 50, 50, 50, 52, 52, 56, 58, 59, 59, 68, 69, 69, 69, 73, 73, 73, 75, 75, 76, 85, 85, 86, 87, 96, 97, 98, 104, 109, 110, 115, 118, 123, 125, 129, 131, 137, 141, 144, 144, 146, 148, 155, 156, 159, 160, 171, 171, 183, 183, 187, 188, 189, 189, 191, 192, 194, 195, 207, 209, 221, 224, 239, 243, 263, 263, 318, 320, 326, 328, 330, 331, 340, 350, 351, 351, 353, 372], "L": [36, 36, 36, 36, 45, 45, 48, 48, 51, 51, 52, 52, 56, 56, 59, 59, 67, 67, 72, 72, 72, 72, 74, 74, 76, 76, 85, 85, 87, 87, 95, 95, 100, 100, 110, 110, 118, 118, 121, 121, 131, 131, 140, 140, 144, 144, 146, 146, 156, 156, 160, 160, 171, 171, 183, 183, 187, 187, 189, 189, 192, 192, 195, 195, 208, 208, 222, 222, 241, 241, 263, 263, 321, 321, 323, 323, 336, 336, 337, 337, 352, 352, 366, 366]}, "dispersion_cm-1": {"(ζ, 0, 0)": {"ζ = 0": [0, 0, 0, 23, 23, 29, 29, 41, 44, 44, 54, 54, 55, 56, 56, 56, 59, 59, 72, 72, 72, 74, 76, 77, 77, 77, 79, 79, 80, 88, 94, 94, 97, 97, 101, 105, 118, 118, 120, 120, 134, 135, 140, 141, 141, 143, 144, 144, 158, 158, 158, 158, 173, 176, 184, 184, 185, 186, 189, 189, 189, 189, 199, 199, 209, 209, 210, 211, 243, 261, 269, 269, 322, 322, 327, 329, 329, 334, 334, 341, 353, 363, 364, 371], "ζ = 1/4*": [19, 21, 32, 35, 35, 40, 43, 46, 48, 51, 53, 54, 55, 56, 57, 57, 58, 59, 69, 69, 72, 74, 75, 77, 78, 78, 83, 83, 84, 85, 94, 95, 98, 101, 105, 107, 116, 118, 122, 123, 131, 133, 139, 142, 143, 143, 145, 146, 156, 158, 158, 159, 171, 174, 183, 184, 186, 187, 189, 190, 190, 191, 196, 197, 208, 210, 215, 217, 240, 252, 266, 267, 320, 321, 327, 329, 329, 332, 341, 344, 351, 357, 358, 372], "ζ = 1/2": [33, 34, 38, 41, 42, 45, 49, 50, 50, 50, 52, 52, 56, 58, 59, 59, 68, 69, 69, 69, 73, 73, 73, 75, 75, 76, 85, 85, 86, 87, 96, 97, 98, 104, 109, 110, 115, 118, 123, 125, 129, 131, 137, 141, 144, 144, 146, 148, 155, 156, 159, 160, 171, 171, 183, 183, 187, 188, 189, 189, 191, 192, 194, 195, 207, 209, 221, 224, 239, 243, 263, 263, 318, 320, 326, 328, 330, 331, 340, 350, 351, 351, 353, 372]}, "(ζ, ζ, 0)": {"ζ = 0": [0, 0, 0, 23, 23, 29, 29, 41, 44, 44, 54, 54, 55, 56, 56, 56, 59, 59, 72, 72, 72, 74, 76, 77, 77, 77, 79, 79, 80, 88, 94, 94, 97, 97, 101, 105, 118, 118, 120, 120, 134, 135, 140, 141, 141, 143, 144, 144, 158, 158, 158, 158, 173, 176, 184, 184, 185, 186, 189, 189, 189, 189, 199, 199, 209, 209, 210, 211, 243, 261, 269, 269, 322, 322, 327, 329, 329, 334, 334, 341, 353, 363, 364, 371], "ζ = 1/3*": [39, 39, 40, 45, 46, 49, 49, 51, 51, 51, 52, 53, 53, 56, 56, 58, 68, 68, 68, 68, 71, 71, 77, 77, 77, 77, 83, 84, 88, 88, 96, 97, 97, 104, 110, 110, 115, 120, 120, 126, 130, 130, 137, 143, 144, 144, 147, 147, 156, 158, 158, 158, 171, 171, 184, 184, 185, 187, 189, 190, 191, 191, 194, 194, 209, 214, 219, 219, 240, 240, 262, 262, 320, 320, 327, 327, 327, 342, 342, 344, 349, 352, 352, 366], "ζ = 1/2": [33, 34, 38, 41, 42, 45, 49, 50, 50, 50, 52, 52, 56, 58, 59, 59, 68, 69, 69, 69, 73, 73, 73, 75, 75, 76, 85, 85, 86, 87, 96, 97, 98, 104, 109, 110, 115, 118, 123, 125, 129, 131, 137, 141, 144, 144, 146, 148, 155, 156, 159, 160, 171, 171, 183, 183, 187, 188, 189, 189, 191, 192, 194, 195, 207, 209, 221, 224, 239, 243, 263, 263, 318, 320, 326, 328, 330, 331, 340, 350, 351, 351, 353, 372]}, "(0, 0, ζ)": {"ζ = 0": [0, 0, 0, 23, 23, 29, 29, 41, 44, 44, 54, 54, 54, 56, 56, 56, 59, 60, 72, 72, 74, 76, 77, 77, 77, 77, 79, 79, 80, 84, 94, 94, 97, 97, 101, 105, 118, 118, 120, 120, 134, 135, 140, 141, 141, 141, 144, 144, 158, 158, 158, 158, 176, 177, 184, 184, 185, 185, 189, 189, 189, 189, 199, 199, 209, 209, 210, 210, 259, 261, 269, 269, 322, 322, 329, 329, 334, 334, 341, 341, 351, 353, 363, 364], "ζ = 1/4*": [6, 6, 14, 19, 19, 33, 33, 38, 43, 43, 54, 55, 55, 55, 56, 56, 59, 60, 72, 72, 76, 76, 76, 76, 77, 77, 78, 78, 79, 83, 94, 94, 97, 97, 101, 104, 118, 118, 120, 120, 134, 135, 141, 141, 141, 141, 143, 143, 158, 158, 158, 158, 176, 177, 184, 184, 185, 185, 189, 189, 189, 189, 199, 199, 209, 209, 210, 210, 260, 261, 269, 269, 323, 323, 327, 327, 336, 336, 340, 340, 351, 353, 363, 364], "ζ = 1/2": [13, 13, 13, 13, 28, 28, 38, 38, 38, 38, 54, 54, 56, 56, 56, 56, 60, 60, 74, 74, 74, 74, 77, 77, 77, 77, 78, 78, 80, 80, 96, 96, 96, 96, 103, 103, 119, 119, 119, 119, 134, 134, 141, 141, 142, 142, 142, 142, 158, 158, 158, 158, 176, 176, 184, 184, 184, 184, 189, 189, 189, 189, 199, 199, 210, 210, 210, 210, 261, 261, 269, 269, 325, 325, 325, 325, 338, 338, 338, 338, 353, 353, 364, 364]}}, "density_of_states": {"bin_width_cm-1": 20, "percent_of_modes": [0, 5, 15, 11, 9, 6, 6, 11, 2, 12, 4, 1, 2, 2, 0, 1, 8, 4, 2]}, "mean_frequency_cm-1": 153, "mean_frequency_by_element_cm-1": {"Cs": 57, "V": 233, "Cl": 166}, "debye_temperature_of_the_mean_frequency_K": 293, "widest_gap_cm-1": 49, "branch_groups": [{"branches": 48, "range_cm-1": [0, 148], "kinetic_energy_percent": {"Cl": 56, "Cs": 37}}, {"branches": 4, "range_cm-1": [155, 160], "kinetic_energy_percent": {"Cl": 78, "V": 22}}, {"branches": 12, "range_cm-1": [171, 199], "kinetic_energy_percent": {"Cl": 91}}, {"branches": 4, "range_cm-1": [207, 224], "kinetic_energy_percent": {"Cl": 93}}, {"branches": 4, "range_cm-1": [239, 269], "kinetic_energy_percent": {"Cl": 80, "V": 20}}, {"branches": 12, "range_cm-1": [318, 372], "kinetic_energy_percent": {"Cl": 52, "V": 48}}], "zero_point_energy_meV_per_atom": 28.4, "vibrational_free_energy_meV_per_atom": {"50 K": 27, "100 K": 21, "200 K": -3, "298 K": -38, "600 K": -189, "1000 K": -448}, "vibrational_entropy_J_per_K_mol_atoms": {"50 K": 6.6, "100 K": 16.0, "200 K": 29.7, "298 K": 38.8, "600 K": 55.7, "1000 K": 68.3}, "isochoric_heat_capacity_J_per_K_mol_atoms": {"50 K": 10.0, "100 K": 17.0, "200 K": 22.0, "298 K": 23.5, "600 K": 24.6, "1000 K": 24.8}, "isochoric_specific_heat_at_298_K_J_per_g_K": 0.401, "mean_on_site_force_constant_N_per_m": {"Cs": 29, "V": 202, "Cl": 72}, "rms_displacement_along_one_axis_at_298_K_Å": {"Cs": 0.156, "V": 0.129, "Cl": 0.15}, "rms_displacement_along_one_axis_at_0_K_Å": {"Cs": 0.05, "V": 0.049, "Cl": 0.062}, "rms_displacement_by_axis_at_298_K_Å": {"Cs": {"c": 0.163, "perpendicular to c": 0.153}, "V": {"c": 0.127, "perpendicular to c": 0.13}, "Cl": {"c": 0.153, "perpendicular to c": 0.148}}}, "ground_state": {"method": "r²SCAN+U+rVV10", "program": "dft", "energy_above_hull_meV_per_atom": 0, "magnetic_order": "antiferromagnetic", "kind_of_order_is_decided_in_this_method": false}, "notes_on_the_results": {"notes": ["Those differ slightly, which adds to the error of any difference between the runs, and can by itself fail a check.", "The zone's boundary is listed only where a wave doubles the cell. The softest mode there has 49% of its kinetic energy on Cs, 39% on Cl and 12% on V, and moves the atoms mostly perpendicular to c.", "The forces are those of its calculated antiferromagnetic order at 0 K.", "The remaining notes are on the crystal's structure and ground state.", "The magnetic order is undecided, since the lowest states are too close to rank with confidence.", "The gap depends on the order: in r²SCAN+U+rVV10 and on the same k-points, another state, with a net moment of 4.0 μB per formula unit, has a gap that is 0.28 eV narrower."]}, "run_times": {"this_property": ["r²SCAN+U+rVV10 single point, 45 runs (spin-polarised): from 35 s (28 atoms, 72 k-points) to 6.7 min (56 atoms, 36 k-points) on 16 vCPUs (AMD EPYC), summing to 3.0 h.", "PBEsol+U single point (28 atoms, 32 k-points, spin-polarised): 48 s on 4 vCPUs (AMD EPYC).", "PBEsol+U search for the lowest filling of the orbitals (28 atoms, 4 k-points, spin-polarised, light settings): 80 s on 4 vCPUs (AMD EPYC).", "PBEsol+U single point (28 atoms, 32 k-points, spin-polarised): 33 s on 4 vCPUs (AMD EPYC).", "PBEsol+U single point (28 atoms, 50 k-points, spin-polarised): 17 s on 16 vCPUs (AMD EPYC).", "PBEsol+U relaxation (28 atoms, 32 k-points, spin-polarised, 6 steps): 22 s on 16 vCPUs (AMD EPYC).", "PBEsol+U single point with band energies, 2 runs (28 atoms, 50 k-points, spin-polarised): 26 s (bands at 33 k-points) and 29 s (bands at 26 k-points) on 16 vCPUs (AMD EPYC).", "PBEsol+U DFPT permittivity and Born charges with their ground state (28 atoms, 32 k-points, 32-point k-mesh for the field's response in a reduced basis, spin-polarised): 7.4 min on 16 vCPUs (AMD EPYC).", "phonopy, phonon spectrum and thermal properties from given force constants (28 atoms): 5 s on 4 vCPUs (AMD EPYC).", "phonopy, phonon density of states from given force constants (28 atoms): 2 s on 4 vCPUs (AMD EPYC).", "phonopy, phonon dispersion from given force constants (28 atoms): 2 s on 4 vCPUs (AMD EPYC).", "Together these used 50 vCPU-hours."]}}